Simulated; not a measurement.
{"formula": "TiSnS3", "space_group": "Pnma", "property": "Seebeck coefficient against doping and temperature", "of": {"carriers": "holes"}, "method": {"name": "Boltzmann equation at a constant relaxation time, on HSE06's bands with spin–orbit coupling, as our own script fitted them to its levels and r²SCAN's", "program": "The DFT code and BoltzTraP2 26.3.1", "known_error": "In our tests on 16 doped crystals with gaps under 1 eV in r²SCAN, it missed 66 measured coefficients by 20 μV/K in the median, and nine in ten by under 70. Our checks add no k-points between the lines that a note describes, so a value can occasionally be off by several times what they show, above all where many bands cross near an edge, as in a supercell."}, "notes": ["Each mass is that of one parabolic band with as many holes and the same conductivity or Seebeck coefficient. Those are of the holes alone, and count the undoped crystal's own among them.", "The values without an axis are for grains of all orientations side by side.", "While one sign of carrier conducts, the coefficient depends on how the relaxation time changes with energy, and not on its length. The second set of values has scattering in proportion to the density of states, which in doped crystals missed measurements by more, nearly always falling short, and sometimes had the wrong sign.", "The highest power factor is sought among the dopings of 10¹⁷ to 10²¹ per cm³ that give the coefficient the carriers' own sign, and leave the Fermi level within 0.5 eV of the gap.", "Doping only moves the Fermi level in the static crystal's bands, which is crude at 10²¹ per cm³. Phonon drag and polarons are left out, and whether the crystal can be so doped or so heated isn't calculated."], "caution": "Some of these results are doubtful; see the notes after them.", "structure": {"cell": {"a": 8.971, "b": 3.563, "c": 13.435}, "sites": [["Ti", "4c", 0.1566, 0.25, 0.0477], ["Sn", "4c", 0.0454, 0.25, 0.6714], ["S", "4c", 0.0139, 0.25, 0.8946], ["S", "4c", 0.1795, 0.25, 0.4915], ["S", "4c", 0.2581, 0.25, 0.2146]], "relaxed_in": "r²SCAN+rVV10", "starting_structure": "a calculated one from the Alexandria database"}, "values": {"net_doping_per_cm3": [1e+18, 1e+19, 1e+20, 1e+21], "seebeck_coefficient_microvolt_per_K": {"300 K": [474, 278, 107, 22], "600 K": [559, 365, 178, 42], "900 K": [263, 400, 224, 66]}, "seebeck_coefficient_with_scattering_by_density_of_states_microvolt_per_K": {"300 K": [424, 230, 64, 0], "600 K": [508, 311, 127, 8], "900 K": [426, 357, 172, 21]}, "seebeck_coefficient_by_axis_microvolt_per_K": {"a": {"300 K": [467, 272, 95, 8], "600 K": [544, 347, 157, 17], "900 K": [472, 388, 199, 40]}, "b": {"300 K": [481, 286, 118, 32], "600 K": [572, 382, 197, 59], "900 K": [31, 402, 246, 83]}, "c": {"300 K": [478, 283, 116, null], "600 K": [572, 376, 189, null], "900 K": [505, 420, 231, 60]}}, "conductivity_over_relaxation_time_1e18_per_ohm_m_s": {"300 K": [0.05, 0.5, 4.5, 26], "600 K": [0.042, 0.42, 3.8, 24], "900 K": [0.093, 0.37, 3.3, 22]}, "conductivity_over_relaxation_time_by_axis_1e18_per_ohm_m_s": {"a": {"300 K": [0.073, 0.72, 6.1, 23], "600 K": [0.056, 0.55, 4.8, 20], "900 K": [0.091, 0.43, 3.8, 18]}, "b": {"300 K": [0.046, 0.46, 4.3, 36], "600 K": [0.043, 0.42, 4.1, 34], "900 K": [0.14, 0.41, 3.9, 32]}, "c": {"300 K": [0.031, 0.31, 2.9, 19], "600 K": [0.028, 0.28, 2.6, 18], "900 K": [0.052, 0.25, 2.4, 16]}}, "undoped_seebeck_coefficient_microvolt_per_K": {"600 K": 180, "900 K": 112}, "undoped_seebeck_coefficient_with_scattering_by_density_of_states_microvolt_per_K": {"600 K": 582, "900 K": 392}, "undoped_seebeck_coefficient_by_axis_microvolt_per_K": {"a": {"600 K": 667, "900 K": 450}, "b": {"600 K": -238, "900 K": -162}, "c": {"600 K": 681, "900 K": 483}}, "undoped_conductivity_over_relaxation_time_1e18_per_ohm_m_s": {"600 K": 0.0034, "900 K": 0.081}, "undoped_conductivity_over_relaxation_time_by_axis_1e18_per_ohm_m_s": {"a": {"600 K": 0.0032, "900 K": 0.067}, "b": {"600 K": 0.0056, "900 K": 0.14}, "c": {"600 K": 0.0016, "900 K": 0.039}}, "undoped_carriers_of_each_sign_per_cm3": {"600 K": 5.2e+16, "900 K": 1.4e+18}, "fermi_level_below_the_valence_band_top_eV": {"300 K": [-0.08, -0.02, 0.08, 0.33], "600 K": [-0.22, -0.1, 0.04, 0.32], "900 K": [-0.32, -0.2, 0.0, 0.3]}, "conductivity_mass_in_electron_masses": {"300 K": [0.56, 0.57, 0.63, 1.1], "600 K": [0.67, 0.68, 0.73, 1.2], "900 K": [0.79, 0.8, 0.84, 1.3]}, "seebeck_mass_in_electron_masses": {"300 K": [0.86, 0.86, 0.84, 0.72], "600 K": [0.85, 0.85, 0.85, 0.71], "900 K": [0.85, 0.85, 0.85, 0.75]}, "highest_power_factor_over_relaxation_time_1e10_W_per_m_K2_s": {"300 K": 5.5, "600 K": 12, "900 K": 19}, "doping_at_that_power_factor_per_cm3": {"300 K": 5e+19, "600 K": 1e+20, "900 K": 2e+20}, "seebeck_coefficient_at_that_power_factor_microvolt_per_K": {"300 K": 150, "600 K": 159, "900 K": 166}, "gap_of_these_bands_eV": 0.82}, "ground_state": {"method": "r²SCAN+rVV10", "program": "dft", "energy_above_hull_meV_per_atom": 0, "magnetic_order": "none"}, "notes_on_the_results": {"notes": ["The bands are r²SCAN's, corrected by a fit to HSE06's own levels at 36 k-points. Near the edges the fit misses a point that is left out of it by about 2 meV, on average.", "The bands have a gap of 0.82 eV, against a gap of 0.39 eV in r²SCAN with spin–orbit coupling. HSE06 was made self-consistent on a thin k-mesh, which can widen a narrow gap by about 0.05 eV.", "The sums count the calculated bands' states within 1.2 eV of the band edges, with BoltzTraP2's limit on the Fermi function's argument (fd._FD_XMAX) set to 60. For the second set, our script finds the mean squared velocity at each energy in bins of 0.005 meV, on up to eight randomly shifted k-meshes.", "BoltzTraP2 interpolated the bands from 585 k-points that symmetry leaves distinct, and misses further points near the edges by about 1 meV. The crystal's lattice planes lie up to 13.4 Å apart, so each k-point near a band edge was put on a line of 16 across the zone, at right angles to those planes. As a check, the sums were repeated with lines of half as many, and with a Fourier series that is smoother from one line to the next, each time with other random shifts. That changes the given tables of Seebeck coefficients and conductivities by 4% or less, with a coefficient's size taken as at least 86 μV/K and at most 500. Any that it changes by over 5%, or doesn't give, is null, as is an axis's coefficient wherever its conductivity is. So is any mass or power factor that rests on one, or itself changes by over 10%, or whose best doping isn't settled.", "The undoped crystal's own electrons and holes change the coefficient by 10 μV/K or more up to 10¹⁹ per cm³ at 900 K, and the second set's often at heavier doping and lower temperature too. Those values hang on the gap, and on giving electrons and holes the same relaxation time.", "The undoped values hang on the gap, and the coefficient above all on the assumption that electrons and holes have the same relaxation time. At 600 K they hold only for a perfect crystal, since a real one's defects can outnumber so few carriers. At 300 K so few carriers cross the gap that they aren't given.", "The remaining notes are on the crystal's structure and ground state.", "In r²SCAN+rVV10, a gap as narrow as this crystal's is often half the real one, or less."]}, "run_times": {"this_property": ["r²SCAN single point, 2 runs (20 atoms): 10 s (20 k-points) and 19 s (84 k-points) on 4 vCPUs (AMD EPYC).", "r²SCAN single point with band energies (20 atoms, 60 k-points, bands at 88 k-points): 17 s on 16 vCPUs (AMD EPYC).", "r²SCAN single point with band energies (20 atoms, 60 k-points, bands at 12 k-points): 22 s on 4 vCPUs (AMD EPYC).", "r²SCAN+SOC single point with band energies, 7 runs (20 atoms, 48 k-points): from 14 s (bands at 4 k-points) to 85 s (bands at 75 k-points) on 16 vCPUs, summing to 3.8 min.", "Gaussian-process model of a hybrid's correction to the bands, 3 runs: 2 to 3 s each on 4 vCPUs (AMD EPYC), summing to 7 s.", "HSE06+SOC single point with band energies, 3 runs (20 atoms, 10 k-points, light settings): from 2.1 min (bands at 9 k-points) to 2.8 min (bands at 12 k-points) on 32 vCPUs (Intel Xeon), summing to 7.0 min.", "r²SCAN+SOC single point with band energies, 5 runs (20 atoms, 48 k-points): from 67 s to 7.3 min (both of those: bands at 79 k-points) on 16 vCPUs (Intel Xeon), summing to 18 min.", "BoltzTraP2, band interpolation and Boltzmann transport, 3 runs (20 atoms, 18 bands): from 6 s (309 irreducible k-points) to 17 s (585 irreducible k-points) on 4 vCPUs (AMD EPYC), summing to 36 s.", "Together these used 9.7 vCPU-hours."]}}